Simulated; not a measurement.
{"formula": "Y3Ni2", "space_group": "Cmmm", "property": "Bader charges", "method": {"name": "r²SCAN, with Bader's analysis of the density", "program": "our DFT code", "known_error": "In our tests on over 100 crystals, our DFT code's and VASP's mean charges of an element differed by 0.01 e in the median, and by about 0.3 e at most, in perchlorates, where our DFT code's match a calculation with all the electrons."}, "notes": ["Sites are numbered by element in the order of the structure's list, and are given only where an element's atoms differ by 0.05 e or more.", "A Bader charge is not an oxidation state: in a salt it's usually smaller, and in an alloy it also counts how the atoms share the space.", "Our own script averages the atoms' charges, and gives any maximum of the density on a bond between two like atoms of a non-metal or metalloid to those atoms.", "Electrons between the atoms, as in an electride, count as an atom's unless the density has a maximum there.", "The remaining notes are on the crystal's structure and ground state.", "r²SCAN can give a metal moments that are too large, or that the real one lacks, and can choose the wrong order."], "structure": {"cell": {"a": 4.246, "b": 14.359, "c": 3.754}, "sites": [["Y", "2a", 0, 0, 0], ["Y", "4j", 0, 0.3461, 0.5], ["Ni", "4i", 0, 0.1996, 0]], "relaxed_in": "r²SCAN", "starting_structure": "a calculated one from the Alexandria database"}, "values": {"mean_charges_e": {"Y": 1.04, "Ni": -1.55}, "charges_of_unlike_sites_e": {"Y1": 0.58, "Y2": 1.26}, "mean_basin_volumes_Å3": {"Y": 22.5, "Ni": 23.4}}, "ground_state": {"method": "r²SCAN", "program": "our DFT code", "energy_above_hull_meV_per_atom": 32, "magnetic_order": "ferromagnetic"}, "notes_on_the_results": {"notes": ["The remaining notes are on the crystal's structure and ground state.", "Another structure of this formula, a measured one (COD 2106470) in space group P4_12_12, lies 30 meV per atom below the crystal."]}, "run_times": {"this_property": ["Our DFT code, r²SCAN single point with Bader charges (5 atoms, 792 k-points, spin-polarised): 46 s on 4 vCPUs (AMD EPYC)."]}}